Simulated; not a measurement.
{"formula": "Ca2LaAu3", "space_group": "P4/mmm", "property": "electric field gradients and quadrupole couplings", "method": {"name": "r²SCAN", "program": "dft", "known_error": "In our tests on 74 crystals, 83 quadrupole couplings of various elements lay typically 10% from the measured ones, and within 25% four times in five, though small ones can be far off."}, "notes": ["Spin–orbit coupling is left out, which can move the gradients at and beside Au. In our tests it moved some heavy elements' by next to nothing, and Bi's in Bi₂Se₃ by over half."], "caution": "Some of these results are doubtful; see the notes after them.", "values": {"sites": null}, "structure": {"cell": {"a": 3.667, "c": 11.009}, "sites": [["Ca", "2g", 0, 0, 0.3391], ["La", "1a", 0, 0, 0], ["Au", "1d", 0.5, 0.5, 0.5], ["Au", "2h", 0.5, 0.5, 0.1711]], "relaxed_in": "r²SCAN", "starting_structure": "a calculated one from the Alexandria database"}, "ground_state": {"method": "r²SCAN", "program": "dft", "energy_above_hull_meV_per_atom": 45, "magnetic_order": "none"}, "notes_on_the_results": {"notes": ["The gradients are for atoms at rest. Vzz is the tensor's principal value of largest size, in 10²¹ V/m², and η its asymmetry. C_Q is the size of eQVzz/h, for ¹⁹⁷Au, which has spin 3/2 and Q = +547 mb (Stone, IAEA, INDC(NDS)-0833, 2021). A site's number counts its element's sites in the structure's order. None is given as a value, since a gradient at Au didn't settle.", "The gradient at Au1 didn't settle, since its Vzz of about +0.10 changes by 0.58 on a coarser mesh of k-points.", "At Au2, Vzz = −1.95 along c and η = 0, so ¹⁹⁷Au has C_Q = 25.8 MHz and its NQR line at 12.9 MHz.", "By Löwdin's projections, Au2's d orbitals hold 9.64 electrons, and dxy + dx²−y² − (dxz + dyz)/2 − dz² is 0.00, with z along the axis of Vzz. These counts move charge from anions to cations, so they compare only between sites with like neighbours, and to about 0.03 electron. A positive imbalance makes Vzz more positive, but uneven p orbitals, which aren't counted, often outweigh it.", "Vzz at other sites: Ca +0.37, La −5.65.", "At another element's site that isn't called unsure, a coarser mesh of k-points may change the gradient by up to a quarter, or by 0.04 × 10²¹ V/m² where it is small.", "The remaining notes are on the crystal's structure and ground state.", "Another structure of this formula, one from Alexandria in space group Cmmm, lies 7 meV per atom below the crystal."]}, "run_times": {"this_property": ["r²SCAN single point with electric field gradients (6 atoms, 2,560 k-points, 800 eV cutoff): 23 s on 16 vCPUs (AMD EPYC).", "r²SCAN single point with electric field gradients (6 atoms, 1,152 k-points, 800 eV cutoff): 2.0 min on 4 vCPUs (Intel Xeon).", "r²SCAN single point (6 atoms, 588 k-points): 33 s on 4 vCPUs (Intel Xeon).", "Together these used 16 vCPU-minutes."]}}